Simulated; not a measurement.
{"formula": "MoTe2", "space_group": "P6_3/mmc", "property": "point defect", "of": {"defect": "F on Te's site"}, "method": {"name": "HSE06 supercell at one k-point, with the atoms relaxed from where r²SCAN+rVV10 left them after a search in PBEsol, and corrected for its size, with r²SCAN+rVV10's changes of energy in a larger supercell of 114 atoms", "program": "VASP 6.6.1, with our DFT code for the band gap and the permittivities, and pydefect 0.10.1 for the correction", "known_error": "Twenty donors' levels were 0.13 eV from measured ones on average, but the eight deeper than 0.1 eV were 0.3 off and the worst 1.2; those tests had no larger supercell and no relaxation in the hybrid."}, "notes": ["Charges from +1 to −1 were calculated, in a supercell of 54 atoms whose images lie 10.6 Å apart. There, at one mean-value k-point, away from Γ, VASP relaxed nine defect structures with PBEsol, and then, with r²SCAN+rVV10, the best at each charge that the defect held. A relaxation stops, often at its first step in the second functional, once it is predicted to gain under 4 meV more in the first or 8 meV in the second, and that gain is counted. One that runs out of steps may have up to 50 meV left. The size correction (after Kumagai and Oba) uses a static permittivity of 9 to 20 by axis.", "Only the nearest neighbours are listed, so longer bonds may be left out.", "The remaining notes are on the crystal's structure and ground state.", "Without spin–orbit coupling, a narrow gap in r²SCAN+rVV10 of a compound of Sb, Te, Hg or Tl can be too wide as well as too narrow."], "structure": {"cell": {"a": 3.542, "c": 14.18}, "sites": [["Mo", "2c", "1/3", "2/3", 0.25], ["Te", "4f", "1/3", "2/3", 0.6234]], "relaxed_in": "r²SCAN+rVV10", "starting_structure": "a measured one from the Crystallography Open Database"}, "values": {"host_band_gap_eV": 1.21, "stable_charges": [1, 0], "transition_levels": [{"charges": "+1/0", "above_valence_band_eV": 0.52, "below_conduction_band_eV": 0.68}], "capture_of_a_carrier": {"charge_before": 1, "captures": "electron", "zero_phonon_line_eV": 0.68, "relaxation_energy_eV": 0.31, "mean_phonon_energy_meV": 13, "huang_rhys_factor": 23.6, "classical_barrier_to_nonradiative_capture_eV": 0.11, "emission_peak_if_radiative_eV": 0.37, "emission_width_at_300_K_eV": 0.3}}, "ground_state": {"method": "r²SCAN+rVV10", "program": "our DFT code", "energy_above_hull_meV_per_atom": 0, "magnetic_order": "none"}, "notes_on_the_results": {"notes": ["VASP then relaxed the perfect cell and four of the defect's structures in HSE06, on the same lattice but without dispersion forces. The perfect cell's atoms moved by up to 0.03 Å, which gained 0.18 eV, and the defect's structures were given the same moves beforehand. The valence-band top is the perfect cell's highest level, moved by r²SCAN's step from its k-point to the true top. The gap of 1.21 eV is HSE06's by our DFT code on r²SCAN's structure, plus the 0.02 eV by which relaxing widened it at the cell's k-point. These values leave out spin–orbit coupling, which narrows the ground state's gap by 0.02 eV.", "With r²SCAN+rVV10, VASP also relaxed the states that are stable or nearly so in a larger supercell, of 114 atoms whose images lie 15.4 Å apart, and corrected them likewise. That changed their energies by −0.10 eV at +1, 0.00 eV at 0 and −0.05 eV at −1. HSE06 wasn't run in that cell, and its energies at those charges are given the same changes.", "As the Fermi level rises through the gap, the defect's charge goes from +1 to 0. (+1/0) lies 0.52 eV above the valence-band top and 0.68 eV below the conduction-band bottom. No negative state was found to be stable in the gap (though the crossing (0/−1) lies only 0.11 eV inside the conduction band).", "Counting from the valence-band top, the study from r²SCAN+rVV10's energies, in HSE06's gap of 1.19 eV on r²SCAN's structure, has (+1/0) at 0.76 eV.", "At a charge of +1, it has 3 Mo at 2.24 Å, where Te had 3 Mo at 2.70 Å, and lies 0.7 Å off the site. At a charge of 0, with one unpaired electron and 70% of the atoms' spin on one Mo, it has 3 Mo at 2.17 to 2.89 Å, where Te had 3 Mo at 2.70 Å, and lies 0.6 Å off the site.", "At a charge of −1 it can rearrange, but the best such structure that was found misses being stable by 0.11 eV where it comes nearest: it has 2 Mo at 2.15 Å, where Te had 3 Mo at 2.70 Å, and lies 0.7 Å off the site.", "The defect's own relaxation in HSE06 gained 0.00 eV at +1, 0.07 eV at 0 and 0.01 eV at −1.", "At a charge of +1 the defect can capture an electron from the conduction-band bottom, which frees 0.68 eV. The atoms then move, by 4.7 amu^½ Å in mass-weighted distance, and give 0.31 eV to phonons, so the emission peaks at 0.37 eV. By the forces that set off that motion, the phonons' mean energy is 13 meV, and so the Huang–Rhys factor is 24. That makes the band 0.15 eV wide at half its height in the cold, and 0.30 eV at 300 K. The two states' parabolas cross 0.11 eV up, which is the classical barrier to capture without light. Any error in HSE06's gap passes into these energies. Stiff modes rule the phonons' mean energy, so the Huang–Rhys factor is a lower bound. In our one test, HSE06 put the emission of C in GaN 0.6 eV too low."]}, "run_times": {"this_property": ["Our DFT code, r²SCAN single point, 2 runs (6 atoms): 9 s (363 k-points) and 11 s (98 k-points) on 4 vCPUs.", "Our DFT code, r²SCAN single point with band energies, 3 runs (6 atoms): from 5 s (243 k-points, bands at 14 k-points) to 10 s (243 k-points, bands at 91 k-points) on 4 vCPUs, summing to 21 s.", "Our DFT code, HSE06 single point with band energies (6 atoms, 128 k-points, bands at 3 k-points): 39 s on 16 vCPUs (AMD EPYC).", "Our DFT code, HSE06 single point (6 atoms, 128 k-points): 21 s on 16 vCPUs (AMD EPYC).", "Our DFT code, r²SCAN DFPT Γ-point phonons, permittivity and Born charges with their ground state (6 atoms, 243 k-points, 243-point k-mesh for the density and further k-points of its own for the field's response): 24 s on 16 vCPUs (AMD EPYC).", "pydefect, finite-size charge corrections, 17 runs: 2 to 3 s each on 4 vCPUs, summing to 36 s.", "Its runs, timed or not, include those on the perfect crystal, and the semilocal search for the defect's structures."]}}